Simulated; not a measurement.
{"formula": "Hf3Au2Zn4", "space_group": "C2/m", "property": "optical response and colour of a metal", "method": {"name": "r²SCAN", "program": "dft", "known_error": "In our tests on 21 metals, its reflectance near 633 nm missed the measured one by 4 percentage points in the median, but by 19 to 28 in copper, TiN and AuAl₂, and in an earlier test by 38 in VN."}, "notes": ["The spectrum is that of independent particles, without local fields or spin–orbit coupling. The free electrons' damping isn't calculated, but taken as 0.1 eV. The transitions between bands are smeared by 0.1 eV, and their lifetimes, which would smooth peaks and dips, are left out.", "A reflectance is a flat surface's at normal incidence, and the colour is that of its mirror reflection in daylight. They and ε are means over polarisations. The film is free-standing and has that mean ε, and the sunlight is AM1.5G. The sphere is far smaller than the wavelength, and a value for a range is a mean over photon energy.", "r²SCAN puts the filled d bands of Au too high, so any transitions from them begin too low, in a true metal by some tenths of an eV.", "The lowest plasmon is taken as the first energy at which ε₁ rises through zero with an ε₂ under 2, or under 5 if that zero is sharp. The strongest peak of energy loss can lie far higher. Over 8 eV ε₁ often grazes zero, so the plasmon can be many eV wide, and another zero could have counted. Its energy hasn't been tested against measurement."], "values": {"unscreened_plasma_energy_of_free_electrons_eV": 4.38, "least_unscreened_plasma_energy_over_polarisations_eV": 3.37, "polarisation_of_plasmon_and_onset": "in the direction in which the crystal conducts best", "lowest_plasmon_eV": 14.93, "interband_onset_eV": null, "reflectance_percent": {"450 nm": 50, "550 nm": 56, "633 nm": 58, "650 nm": 57}, "permittivity_at_633_nm": {"ε1": -1.4, "ε2": 23}, "interband_ε2": {"0.5 eV": 57, "0.75 eV": 38, "1 eV": 22, "1.25 eV": 18, "1.5 eV": 18, "2 eV": 22, "3 eV": 11, "5 eV": 9.8}, "plasmonic_quality_−ε1/ε2_at_633_nm": 0.06, "colour_CIELAB": {"L*": 80, "a*": -1, "b*": 6, "C*": 6}, "sunlight_absorbed_by_an_opaque_piece_percent": 43, "daylight_through_a_10_nm_film_percent": 25, "width_of_hyperbolic_range_eV": 0.0, "absorption_of_a_small_sphere_in_water_um2_per_um3": {"400 to 700 nm": 16, "700 to 1350 nm": 5.6}, "mean_interband_ε2_from_800_to_2500_nm": 29}, "structure": {"cell": {"a": 9.749, "b": 4.433, "c": 8.267, "beta": 120.61}, "sites": [["Hf", "2a", 0, 0, 0], ["Hf", "4i", 0.3344, 0, 0.3311], ["Au", "4i", 0.3888, 0, 0.7246], ["Zn", "4i", 0.0625, 0, 0.4007], ["Zn", "4i", 0.2829, 0, 0.9561]], "relaxed_in": "r²SCAN", "starting_structure": "a calculated one from the Alexandria database"}, "ground_state": {"method": "r²SCAN", "program": "dft", "energy_above_hull_meV_per_atom": 30, "magnetic_order": "none"}, "notes_on_the_results": {"notes": ["The free electrons' plasma energy is 4.38 eV (5.7 at 57° from a, 3.7 at 27° from c and 3.4 along b). The plasmon is given for light polarised in the direction in which the crystal conducts best. That polarisation's ε₁ first rises through zero at 4.14 eV, but with an ε₂ of 5.3 that is too damped to count as a plasmon. The lowest zero that is sharp, or has little loss, is the plasmon at 14.93 eV.", "Up to 8 eV, the mean ε₂ of the transitions between bands has local peaks of 23 at 1.8 eV and 9.6 at 6.4 eV. For light polarised in the direction in which the crystal conducts best, the ε₂ of the transitions between bands is already over 1 at 0.3 eV, the lowest energy that is looked at, so no onset is given. A clear window, in which it stays under 1 just above the plasmon, is looked for only where the plasmon lies under 5 eV.", "At 633 nm, by axis, ε is −14 + 25i at 51° from a, 5.0 + 21i along b and 5.2 + 21i at 21° from c. Depending on the polarisation, the reflectance runs from 52 to 69%, a contrast of 18 points by the unrounded values.", "Between 0.5 and 5 eV, a small sphere of it in water absorbs with its most prominent peak at 3.90 eV, where its cross-section for each volume is 47 μm² per μm³ and ε is −1.9 + 5.1i for the polarisation that absorbs most. The sphere's plasmon needs ε₁ near −3.5 and a small ε₂.", "From 1.02 eV to 4.13 eV, ε₁ is negative for one polarisation and positive for another, and that is the widest of several such stretches. But to count as hyperbolic it has to be larger in size than ε₂ in both, and no such range is 0.05 eV wide. Within that stretch it comes nearest at 1.45 eV, where ε is −11 + 24i at 50° from a and 7.0 + 15i along b."]}, "run_times": {"this_property": ["r²SCAN single point with independent-particle optics (9 atoms, 400 k-points, 200-point k-mesh for the optics, 145 bands, k·p interpolation between the k-points): 2.5 min on 4 vCPUs (AMD EPYC)."]}}